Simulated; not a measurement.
{"formula": "Ca2Al2Hf2O9", "space_group": "Pbcn", "property": "point defect", "of": {"defect": "Al on Hf's site"}, "method": {"name": "DD-RSH-CAM supercell at one k-point, with the atoms held where r²SCAN left them after a search in PBEsol, and corrected for its size", "program": "VASP 6.6.1, with our DFT code for the band gap and the permittivities, and pydefect 0.10.1 for the correction"}, "notes": ["Charges from +3 to −1 were calculated, in a supercell of 120 atoms whose images lie 10.6 Å apart. There, at one mean-value k-point, away from Γ, VASP relaxed 17 defect structures with PBEsol, and then, with r²SCAN, the best at each charge that the defect held. A relaxation stops, often at its first step in the second functional, once it is predicted to gain under 4 meV more in the first or 8 meV in the second, and that gain is counted. One that runs out of steps may have up to 50 meV left. The size correction (after Kumagai and Oba) uses a static permittivity of 10.1 to 13.8 by axis.", "This Al has no valence electron left to give once the defect's charge is −1, so at +1 the further holes are on the host's atoms. Only the nearest neighbours are listed, so longer bonds may be left out.", "The remaining notes are on the crystal's structure and ground state.", "The gap in r²SCAN is typically 20 to 30% too narrow, by our tests."], "caution": "Some of these results are doubtful; see the notes after them.", "values": {"host_band_gap_eV": 8.49, "stable_charges": null, "transition_levels": [{"charges": "+2/+1", "above_valence_band_eV": null, "below_conduction_band_eV": null}, {"charges": "+1/-1", "above_valence_band_eV": null, "below_conduction_band_eV": null}]}, "structure": {"cell": {"a": 9.074, "b": 5.53, "c": 14.904}, "sites": [["Ca", "8d", 0.0643, 0.1392, 0.1442], ["Al", "8d", 0.1586, 0.3073, 0.528], ["Hf", "8d", 0.1537, 0.3587, 0.8326], ["O", "4c", 0, 0.4816, 0.25], ["O", "8d", 0.0125, 0.2318, 0.9266], ["O", "8d", 0.1636, 0.3108, 0.4095], ["O", "8d", 0.1645, 0.0309, 0.7724], ["O", "8d", 0.2279, 0.4227, 0.0723]], "relaxed_in": "r²SCAN", "starting_structure": "a guess, made by putting other elements into another crystal's structure, and relaxing or resizing it with learned potentials"}, "ground_state": {"method": "r²SCAN", "program": "our DFT code", "energy_above_hull_meV_per_atom": 0, "magnetic_order": "none"}, "notes_on_the_results": {"notes": ["VASP then ran DD-RSH-CAM on five of the defect's structures and on the perfect cell, with the atoms held. Those are the states that were stable in r²SCAN or might become so, and the hybrid hasn't tested any other charge. The valence-band top is the perfect cell's highest level, moved by r²SCAN's step from its k-point to the true top, and the gap of 8.5 eV is DD-RSH-CAM's by our DFT code. These values leave out spin–orbit coupling, which hardly changes the ground state's gap. DD-RSH-CAM's share of exact exchange falls from 100% at short range to 29% at long range, which is the inverse of the crystal's electronic permittivity, and is half way between at 0.3 Å. Where a band edge is made of d levels whose shell isn't full, DD-RSH-CAM's gap can be far too wide: by 1 to 3 eV in the monoxides from MnO to NiO (Liu et al., 2020, J. Phys.: Condens. Matter 32, 015502). In our tests it is 0.7 eV too wide in TiO₂, whose shell is empty, and in LiCoO₂, whose cobalt has no moment, it is 6.5 eV where HSE06 gives 4.2.", "The study in r²SCAN has these doubts. The closed shell at a charge of +1 came out unstable beside a stable open one, from whose structure it wasn't started. So a lower form or spin of it may have been missed, and its energy and levels aren't settled. By this method a hole also traps itself in the perfect crystal, by 0.85 eV, so no more than the rest of its depth binds it to the defect. The hybrid ran only on its structures, so a level beside a charge of +1 isn't settled here either.", "As the Fermi level rises through the gap, the defect's charge seems to go from +2 to +1, then −1. (+2/+1) isn't settled, and came out 1.68 eV above the valence-band top and 6.82 eV below the conduction-band bottom. (+1/−1) isn't settled, and came out 2.56 eV above the valence-band top and 5.94 eV below the conduction-band bottom. It takes more than one electron at once, but there the charge 0 lies 0.02 eV higher, so near that a negative U isn't shown.", "Counting from the valence-band top, the study from r²SCAN's energies, in HSE06's gap of 6.8 eV, has (+2/0) unsettled at 0.60 eV; (0/−1) at 1.74 eV. That puts (0/−1) 5.10 eV below HSE06's conduction-band bottom. That study's energy at a charge of 0 isn't plain r²SCAN's, whose self-interaction tends to spread a carrier. The trapped hole's energy is taken from its orbital, as calculated in the same structure without that carrier. Not all of that study's levels are settled.", "At a charge of −1, it has 6 O at 1.88 to 2.19 Å, where Hf had 6 O at 2.02 to 2.22 Å. At a charge of +1, it has 5 O at 1.79 to 2.09 Å, where Hf had 6 O at 2.02 to 2.22 Å (of which 1 O is now 2.77 Å away), and lies 0.5 Å off the site, and one O atom has moved 1.2 Å off its site, and two O have formed a bond of 1.54 Å. At a charge of +2, with one unpaired electron and 86% of the atoms' spin on two O, it has 4 O at 1.75 to 1.82 Å, where Hf had 6 O at 2.02 to 2.22 Å (of which 2 O are now 2.29 to 2.74 Å away), and lies 0.6 Å off the site, and one O atom has moved 1.5 Å off its site, and two O have formed a bond of 1.43 Å.", "At a charge of +2, DD-RSH-CAM leaves a force of 1.8 eV/Å, net of any in the perfect cell, on an atom, so that state might gain up to some tenths of an eV by relaxing. With self-interaction taken out, the study in r²SCAN traps a hole 1.74 eV from the valence-band top, at a charge of 0. Methods can differ by half an eV or more on such a carrier, even on one structure."], "on_the_method": {"known_error": "This sort of defect wasn't checked systematically, but donors' levels deeper than 0.1 eV were 0.4 eV from measured ones on average, and anion vacancies' 0.2 eV."}}, "run_times": {"this_property": ["Our DFT code, r²SCAN DFPT permittivity and Born charges with their ground state (60 atoms, 12 k-points, further k-points of its own for the field's response): 79 s on 16 vCPUs (Intel Xeon).", "Our DFT code, RPA@r²SCAN dielectric matrix at one q-point with its ground state (60 atoms, 2 k-points, 3,120 empty bands, 100 eV screening cutoff): 10 min on 16 vCPUs (Intel Xeon).", "Our DFT code, DD-RSH-CAM single point (60 atoms, 8 k-points): 2.0 min on 32 vCPUs (AMD EPYC).", "Our DFT code, DD-RSH-CAM's screened stand-in single point with band energies (60 atoms, 8 k-points, bands at 2 k-points): 3.4 min on 32 vCPUs (AMD EPYC).", "Our DFT code, HSE06 single point with band energies (60 atoms, 8 k-points, bands at 2 k-points): 2.5 min on 32 vCPUs (AMD EPYC).", "Our DFT code, r²SCAN single point with band energies (60 atoms, 30 k-points, bands at 4 k-points): 24 s on 16 vCPUs (Intel Xeon).", "Our DFT code, r²SCAN DFPT Γ-point phonons, permittivity and Born charges with their ground state (60 atoms, 12 k-points, further k-points of its own for the field's response): 6.5 min on 16 vCPUs (Intel Xeon).", "pydefect, finite-size charge corrections, 30 runs: 2 to 4 s each on 4 vCPUs, summing to 80 s.", "Its runs, timed or not, include those on the perfect crystal, and the semilocal search for the defect's structures."]}}